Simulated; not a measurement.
{"formula": "RaRh2O6", "space_group": "P-31m", "property": "refractive index and optical absorption", "method": {"name": "r²SCAN by independent particles, moved to HSE06's gap, without excitons, local fields, phonons or spin–orbit coupling", "program": "dft", "known_error": "Our tests don't cover a spectrum that fails its checks."}, "notes": ["The remaining notes are on the crystal's structure and ground state.", "Nearly all the compounds of Ra from which the hull is built are copies of like elements' compounds, so a missing competing phase is likelier than usual.", "The magnetic orders were compared without spin–orbit coupling, which is strong on Rh, and can change which is lowest.", "r²SCAN can choose the wrong magnetic order, or give one to a crystal that really has none."], "caution": "Some of these results are doubtful; see the notes after them.", "structure": {"cell": {"a": 5.245, "c": 5.758}, "sites": [["Ra", "1a", 0, 0, 0], ["Rh", "2d", "1/3", "2/3", 0.5], ["O", "6k", 0.3988, 0, 0.3105]], "relaxed_in": "r²SCAN", "starting_structure": "a guess, made by putting other elements into another crystal's structure, with its cell estimated from like compounds, by learned potentials and a fit to DFT's volumes"}, "values": {"refractive_index_at_589_nm": null, "onset_of_direct_absorption_at_1_per_μm_eV": null}, "ground_state": {"method": "r²SCAN", "program": "dft", "energy_above_hull_meV_per_atom": 36, "magnetic_order": "antiferromagnetic"}, "notes_on_the_results": {"notes": ["The unshifted direct gap is under 0.15 eV. The dipoles grow as one over that gap, and a shift doesn't shrink them, so the absorption near the edge can be far too high. So none of the figures in these notes is given as a value.", "Optical spectrum by independent particles, in the DFT code with r²SCAN, without excitons, local fields, phonons or spin–orbit coupling. Every transition is moved up by 1.44 eV, which makes the least direct gap 1.50 eV, as in HSE06. The band gap in HSE06 is 1.42 eV, and without phonons nothing is absorbed between the two.", "The transition across r²SCAN's least direct gap is weak: its Kane energy 2|p|²/m is 0.01 eV, as a mean over polarisations (0.02 across c and 0.00 along c). That is summed over the 2 transitions within about 0.03 eV of the lowest. The first one at that point whose mean Kane energy is 1 eV or more lies 0.36 eV higher.", "Averaged over polarisations, absorption reaches 1 per μm (10⁴ cm⁻¹) at 1.50 eV, which is 0.08 eV above the band gap of 1.42 eV, and 10 per μm at 1.88 eV. At 589 nm (2.10 eV) it is 44 per μm.", "Some polarisation reaches 1 per μm at 1.50 eV, and at 1.71 eV all of them do, a spread of 0.21 eV. By axis, it is first reached at 1.50 eV across c and 1.71 eV along c.", "Up to 9 eV, the mean ε₂, smoothed by 0.1 eV, has 6 peaks, of which the lowest in energy and the most prominent are 25 at 2.4 eV, 4.2 at 4.0 eV, 5.5 at 6.2 eV and 9.6 at 7.3 eV.", "With the ions held, the mean permittivity is 10.12 in the static limit, for a long-wave index of 3.18 and a birefringence of 1.004. At 589 nm the mean refractive index is 3.77 (4.26 across c and 2.58 along c), with a birefringence of 1.675. That photon's energy lies above the direct gap, so the index there is the real part of a complex one, and can change fast with the wavelength. The mean index doesn't rise from 656 nm to 486, where it is 5.86 and 2.32, so it has no Abbe number.", "Sunlight (AM1.5G) offers 31.9 mA/cm² above the band gap of 1.42 eV, of which a film 500 nm thick on a mirror, with no reflection at its front, absorbs 27.8 by direct transitions. With only the radiative loss of a perfect absorber with that gap, the film's efficiency would be 28.7%.", "The shift exceeds the gap that it corrects, so the strength of the absorption near the edge is uncertain. In a magnet one shift for all transitions is crude, and those within an ion's own shell, which colour many such crystals, are missing.", "HSE06 can hold up moments and open a false gap in a compound of a 4d or 5d metal that is really a metal, as many ruthenates and molybdates are.", "The remaining notes are on the crystal's structure and ground state.", "Without a U, the gap in r²SCAN of a compound with moments on an open d shell can be several times too narrow."]}, "run_times": {"this_property": ["HSE06 single point with band energies (18 atoms, 32 k-points, bands at 2 k-points, spin-polarised): 60 s on 32 vCPUs (Intel Xeon).", "r²SCAN single point with independent-particle optics, 2 runs (18 atoms, 500 k-points, spin-polarised): 32 s (1 k-point for the optics, 52 empty bands) and 41 min (88 empty bands, k·p interpolation between the k-points) on 16 vCPUs (Intel Xeon).", "Together these used 12 vCPU-hours."]}}